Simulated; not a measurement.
{"subject": "Diffusion of one Pt adatom on Rh(111) under 1.5% of biaxial compression", "series": ["Adatoms on Rh(111) under 1.5% of biaxial compression, in which the adatom changes", "Pt adatoms on Rh(111), under strain, in which the biaxial strain changes"], "substrate": "The cell has Rh₆₄ and one adatom, in 10.53 × 10.53 Å at 60°, and is 22.1 Å high. It was cut from the fcc crystal (a = 3.780 Å in PBEsol), with close-packed rows along x, and its lowest 32 atoms are held. The clean slab was relaxed in each semilocal method, also from one random shake, which found nothing lower by over 0.02 eV. No other reconstruction was tried, whatever the real face does.", "method": {"PBEsol": "Plane-wave PAW in the DFT code, with a cutoff of 420 eV (the middle of a smooth one), 3 × 3 k-points centred on Γ, Gaussian smearing of 0.15 eV extrapolated to zero, and a dipole correction. Sites and saddles were run without spin, unless a test of each found a lower magnetic state. Each site and saddle is converged to 0.03 eV/Å on DFT's own forces, and each saddle's DFT curvature along its path is negative or nearly zero, unless a doubt says otherwise. Forces had an SCF tolerance of 1e-6 eV an atom, which is looser than the default. Each energy had the default, and the program's search for lower electronic states. In a magnetic slab that search keeps the order of the slab's moments.", "r²SCAN+rVV10": "Converged in the same way at its own lattice constant (+0.2%), with a cutoff of 570 eV. Its points began at PBEsol's, and it had no search of its own for other sites or paths.", "RPBE": "Converged in the same way at its own lattice constant (+1.9%), with a cutoff of 420 eV. Its points began at PBEsol's, and it had no search of its own for other sites or paths.", "search": "The learned potential PET-MAD-S v1.6.0, corrected to this case's 11 PBEsol points, proposed the structures. From 6 unlike places it found 2 sites and traced 2 paths between sites, and 4 exchanges with one surface atom, of which DFT followed the lowest if it came within about 0.6 eV of the hops. Every energy here is DFT's, but which sites a saddle joins, and the stability of each point in other directions, rest on that corrected potential. An exchange that DFT didn't follow can still end far below the adatom's lowest site.", "left_out": "The energies have no zero-point or thermal part, and no spin–orbit coupling. The cell is neutral, and the surface has no defects but those named."}, "known_errors": ["No measurement on a strained, capped, alloyed or partly covered metal was compared. Against 87 measured barriers on flat faces, mostly of metals, r²SCAN+rVV10's median error is 26% (0.08 eV), more often too high than too low, which misses our mark of 20%. Between cases that share an adatom or a substrate and differ by over 0.1 eV, it has the right order in 169 of 186 pairs, with a mean error of 47% of the mean difference. The measurements have errors too, and those of different laboratories sometimes differ severalfold. On the 67 that all three have, the median errors are 25% in r²SCAN+rVV10, 26% in PBEsol and 19% in RPBE.", "Against 26 measured adsorption energies of metal atoms, nearly all on metals, r²SCAN+rVV10's median error is 26% (0.53 eV; always guessing the measured median gives 15%), and it binds too strongly in 21. That misses our mark of 10%.", "A harder search from other starts, begun on another potential, was made for 24 random cases of this sort. It changed none of 31 barriers by over 0.03 eV, and 2 more had a value in only one of the searches. Rearranged structures are only met by chance, and it met one over 0.1 eV below the usual search's lowest in 1 of those cases. In one its lowest site was 1.6 eV (20%) higher.", "In 15 random cases on flat metals, two more layers with a finer k-mesh and more vacuum changed barriers by a mean of 0.01 eV (2% of their mean size) and at most 0.03 eV, and adsorption energies by a mean of 0.04 eV (1% or less of their mean size) and at most 0.14 eV. In 1 case the larger cell gave no barrier. In one more the two cells' lowest sites were unlike structures, 2.8 eV apart.", "In 11 random cases on flat metals, a wider cell changed barriers by a mean of 0.01 eV (3% of their mean size) and at most 0.07 eV, and adsorption energies by a mean of 0.04 eV (1% of their mean size) and at most 0.11 eV. In one more the two cells' lowest sites were unlike structures, 1.1 eV apart."], "meanings": "An adsorption energy is from the clean slab and the free atom, and is negative where the atom binds. A barrier for hopping is the highest saddle on the lowest route that was found from the adatom's lowest site to a copy of it, less that site's energy. A structure counts as rearranged, and not as a site, if an atom of the slab has left its place, or if the adatom lies over 2 Å below where it would touch the slab from above (by covalent radii).", "doubts": ["Some of these results are doubtful; see the notes after them."], "energies_eV": {"barrier for hopping, in the easiest direction": {"PBEsol": 0.193, "r²SCAN+rVV10": 0.201, "RPBE": 0.175}, "adsorption energy": {"PBEsol": -5.2, "r²SCAN+rVV10": -4.955, "RPBE": -4.041}}, "agreement_between_methods": ["The barrier for hopping spans 0.026 eV among these 3 methods, or 14% of their mean size.", "The adsorption energy spans 1.159 eV among these 3 methods, or 24% of their mean size.", "They agree on the sign of each energy that more than one of them gives."], "rates_per_second": {"about": "At 25, 100, 250 and 400 °C, for crossing one copy of that saddle from the site that its barrier counts from, by transition-state theory with no tunnelling or recrossing. Every method takes PBEsol's prefactors, which treat the adatom alone, on a held slab, as a quantum harmonic oscillator. The prefactors haven't been checked against measurements, and an error of 0.1 eV in a barrier changes a rate 49-fold at 25 °C and 5.6-fold at 400 °C.", "hopping, in the easiest direction": {"prefactor": "1.5e12, 1.5e12, 1.5e12, 1.5e12 (from vibrations of 1.9, 1.9 and 4.5 THz at the site, and 2.5 and 4.5 THz across the saddle)", "PBEsol": "8.3e8, 3.7e9, 2.1e10, 5.4e10", "r²SCAN+rVV10": "6.1e8, 2.9e9, 1.7e10, 4.7e10", "RPBE": "1.7e9, 6.5e9, 3.1e10, 7.4e10", "fastest_over_slowest": "2.8, 2.2, 1.8, 1.6"}}, "routes_in_PBEsol": {"barrier for hopping, in the easiest direction": "Routes of this height span the whole plane. On the corrected potential one of them has 2 moves, of 1.5 and 1.5 Å, and advances by (2.6, 0.0) Å."}, "sites_and_saddles_in_PBEsol": {"lowest site": {"place": "an fcc hollow (above no atom of the second layer)", "nearest_neighbours_A": "3 Rh at 2.53", "height_over_the_clean_slab's_outermost_atom_A": 2.02, "most_displaced_atom_of_the_slab": "Rh, by 0.04 Å", "adatom's_Bader_charge_e": -0.2, "adatom's_Hirshfeld_moment_muB": 0.0, "change_in_the_work_function_eV": -0.3, "atoms_around_the_adatom_A": "Pt 0.00 0.00 0.00; Rh 1.34 -0.77 -2.00; Rh -1.34 -0.77 -2.00; Rh 0.00 1.55 -2.00; Rh 0.00 -3.05 -2.01; Rh -2.64 1.53 -2.01; Rh 2.64 1.53 -2.01"}, "saddle of the hop": {"energy_over_the_lowest_site_eV": 0.193, "place": "a bridge", "nearest_neighbours_A": "2 Rh at 2.46, 1 Rh at 2.94", "height_over_the_clean_slab's_outermost_atom_A": 2.02, "most_displaced_atom_of_the_slab": "Rh, by 0.09 Å", "adatom's_Bader_charge_e": -0.21, "adatom's_Hirshfeld_moment_muB": 0.0, "change_in_the_work_function_eV": -0.28, "adatom's_rough_share_of_the_motion_along_the_path": 0.96, "atoms_around_the_adatom_A": "Pt 0.00 0.00 0.00; Rh -0.73 1.17 -2.04; Rh 0.65 -1.22 -2.04; Rh 1.91 1.10 -1.94; Rh -1.99 -1.15 -1.95; Rh 0.62 3.42 -2.02; Rh 3.27 -1.17 -2.02; Rh -0.70 -3.46 -2.01; Rh -3.35 1.12 -2.01"}, "other site 1": {"energy_over_the_lowest_site_eV": 0.067, "place": "an hcp hollow (above an atom of the second layer)", "nearest_neighbours_A": "3 Rh at 2.53", "height_over_the_clean_slab's_outermost_atom_A": 2.02, "most_displaced_atom_of_the_slab": "Rh, by 0.04 Å", "adatom's_Bader_charge_e": -0.2, "adatom's_Hirshfeld_moment_muB": 0.0, "change_in_the_work_function_eV": -0.3, "atoms_around_the_adatom_A": "Pt 0.00 0.00 0.00; Rh 1.34 0.77 -2.00; Rh 0.00 -1.55 -2.00; Rh -1.34 0.77 -2.00; Rh 2.64 -1.53 -2.01; Rh 0.00 3.05 -2.01; Rh -2.64 -1.53 -2.01"}}, "clean_surface": {"work_function_eV": {"PBEsol": 5.33, "r²SCAN+rVV10": 5.27, "RPBE": 4.99}, "top_layer's_d_band_centre_from_the_Fermi_level_eV": {"PBEsol": {"Rh": -1.96}}, "largest_Hirshfeld_moment_of_an_atom_muB": {"PBEsol": 0.0, "r²SCAN+rVV10": 0.38, "RPBE": 0.0}}, "free_atom": {"moment_muB": {"PBEsol": 2.0, "r²SCAN+rVV10": 2.0, "RPBE": 2.0}, "has_fractional_occupations_in": ["PBEsol"]}, "notes_on_the_results": {"doubts": ["The clean slab is magnetic in r²SCAN+rVV10 (up to 0.38 μB on an atom), but not in PBEsol and RPBE. That magnetism may be an error of the functional, which its values then carry."]}, "run_times": ["r²SCAN+rVV10 relaxation of a bulk metal in the DFT code (1 atoms): 9 s on 8 vCPUs (AMD EPYC).", "r²SCAN+rVV10 relaxation of a clean slab (64 atoms): 1,171 s on 16 vCPUs (AMD EPYC).", "PBEsol relaxation of a bulk metal in the DFT code (1 atoms): 8 s on 8 vCPUs (AMD EPYC).", "PBEsol relaxation of a clean slab, 2 runs (64 atoms): 50 to 258 s each on 16 vCPUs (AMD EPYC).", "search for sites and paths on the learned potential PET-MAD-S v1.6.0 (65 atoms): 219 s on 8 vCPUs (AMD EPYC).", "PBEsol single points that steer the search in the DFT code, 3 runs (65 atoms): 13 to 14 s each on one H100.", "search for sites and paths on the learned potential PET-MAD-S v1.6.0, corrected to the DFT points so far, 2 runs (65 atoms): 129 to 280 s each on 8 vCPUs (Intel Xeon).", "PBEsol points that settle a minimum, and its search for lower states, in the DFT code, 2 runs (65 atoms): 29 to 30 s each on one H100.", "PBEsol points that settle a saddle, and its search for lower states, in the DFT code (65 atoms): 42 s on one H100.", "PBEsol single point of a clean slab, with the search for lower states, in the DFT code (64 atoms): 338 s on 16 vCPUs (AMD EPYC).", "PBEsol states of a free atom in the DFT code (1 atoms): 16 s on 8 vCPUs (AMD EPYC).", "PBEsol single points for the adatom's vibrations in the DFT code, 2 runs (65 atoms): 18 to 19 s each on one H100.", "r²SCAN+rVV10 single point of a clean slab, with the search for lower states, in the DFT code (64 atoms): 480 s on 16 vCPUs (AMD EPYC).", "r²SCAN+rVV10 states of a free atom in the DFT code (1 atoms): 323 s on 8 vCPUs (AMD EPYC).", "r²SCAN+rVV10 points that settle a minimum, and its search for lower states, in the DFT code, 2 runs (65 atoms): 45 to 53 s each on one H100.", "r²SCAN+rVV10 points that settle a saddle, and its search for lower states, in the DFT code (65 atoms): 57 s on one H100.", "RPBE relaxation of a bulk metal in the DFT code (1 atoms): 8 s on 8 vCPUs (AMD EPYC).", "RPBE relaxation of a clean slab, 2 runs (64 atoms): 40 to 307 s each on 16 vCPUs (AMD EPYC, Intel Xeon).", "RPBE single point of a clean slab, with the search for lower states, in the DFT code (64 atoms): 496 s on 16 vCPUs (Intel Xeon).", "RPBE states of a free atom in the DFT code (1 atoms): 24 s on 8 vCPUs (AMD EPYC).", "RPBE points that settle a minimum, and its search for lower states, in the DFT code, 2 runs (65 atoms): 31 to 36 s each on one H100.", "RPBE points that settle a saddle, and its search for lower states, in the DFT code (65 atoms): 41 s on one H100."]}